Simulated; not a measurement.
{"formula": "Y3Co3Ru", "space_group": "Cmcm", "property": "magnetic ground state among collinear orders", "method": {"name": "r²SCAN", "program": "dft", "known_error": "On metals of V to Ni other than oxides and halides in our tests, it told rightly whether a magnet has a net moment or is an antiferromagnet in 82 of 96, made strong magnets' net moments 14% too large on average, and gave moments to 13 of 22 that have no magnetic order. Its competing phases and elements may have used any of our builds. Put on one zero, their energies agreed within 0.13 meV per atom in nine of ten, but about one magnetic run in fifty ended in another state."}, "notes": ["The moments are spins alone, and a site's is that within a sphere whose radius is about 0.4 of its atom's shortest bond.", "A label such as Y1 counts that element's sites, in the structure's order.", "r²SCAN puts the magnetic metals Cr, Fe and Co too low in energy beside many of their compounds, so one that has been made can seem unstable, most of all where that element is among its competing phases.", "Plain r²SCAN's moments in the antiferromagnetic metals that we tested were about right where the measured ones are large, but 1 to 2 μB too high where those are about 2 μB or less. Plain r²SCAN also gives moments, small or large, to many metals that have no magnetic order."], "caution": "Some of these results are doubtful; see the notes after them.", "structure": {"cell": {"a": 4.235, "b": 10.112, "c": 12.453}, "sites": [["Y", "4c", 0, 0.0227, 0.25], ["Y", "8f", 0, 0.2708, 0.6042], ["Co", "4c", 0, 0.3331, 0.25], ["Co", "8f", 0, 0.438, 0.0875], ["Ru", "4a", 0, 0, 0]], "relaxed_in": "r²SCAN", "starting_structure": "a calculated one from the Alexandria database"}, "values": {"magnetic_order": "antiferromagnetic", "kind_of_order_is_decided_in_this_method": true, "net_moment_μB_per_formula_unit": 0.0, "site_moments_μB": {"Y1": [0.1, -0.1], "Y2": [0.05, -0.05], "Co1": [1.43, -1.43], "Co2": [1.61, -1.61], "Ru": [0.77, -0.77]}, "list_of_orders": [{"order": "the ground state's order (spins opposed in none of the Co1–Co2 pairs at 2.27 Å, none of the Co2–Co2 pairs at 2.52 Å, none of the Co1–Co1 pairs at 4.22 Å and all of the Co2–Ru pairs at 4.57 Å)", "energy_meV_per_magnetic_atom": -14.5}, {"order": "parallel spins", "energy_meV_per_magnetic_atom": 0}, {"order": "spins opposed in 1/4 of the Co1–Co2 pairs at 2.27 Å, none of the Co2–Co2 pairs at 2.52 Å, none of the Co1–Co1 pairs at 4.22 Å and all of the Co2–Ru pairs at 4.57 Å", "energy_meV_per_magnetic_atom": 24}]}, "ground_state": {"method": "r²SCAN", "program": "dft", "energy_above_hull_meV_per_atom": 63}, "notes_on_the_results": {"notes": ["By their coarse meshes of k-points, the list's energies can be several meV off.", "Spins are parallel out to 4.81 Å, and opposed in all of the Co2–Co2 pairs at 4.87 Å and in none at 4.93 Å. The spins form alternating (100) layers, 2.1 Å apart.", "This is the lowest state found from 54 collinear starts. The list's distances and energies, per Co, are from rougher runs with fewer k-points, on the structure relaxed from parallel spins. With the two compared states relaxed and with the full k-points, this state lies 17.1 meV per Co below parallel spins. The list leaves out further states, from +34 up.", "The ground state leaves out spin–orbit coupling, which is strong on Ru, and can change or remove the moments, and with them the order and any gap."]}}